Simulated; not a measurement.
{"step": "CHCHCHCH* → CHCHCHC* + H*", "face": "Ru(0001)", "about": "Part of a network of reactions for the thermal atomic layer deposition of Ru on itself. The slab was cut from the crystal at rev-vdW-DF2's lattice (a = 2.711, c = 4.276 Å), and is 6.4 Å thick, with its lowest 50% of atoms held. In rev-vdW-DF2's tests of this slab with Cl, CO and an adatom, a finer k-mesh than the energies' moved an energy of adsorption by up to 0.01 eV (0.5%), a wider cell (where the site was the same) by 0.01 eV (0.6%), and more held layers by 0.07 eV (3.3%), where the percentages are of those energies' mean size.", "method": "Plane-wave PAW DFT in our DFT code. rev-vdW-DF2 made the structures and vibrations, from starts that learned potentials proposed, and r²SCAN+rVV10, optB88-vdW and RPBE are single points on those structures. optB88-vdW is close kin to rev-vdW-DF2, so their agreement shows little, and RPBE has no dispersion, so it binds large fragments too weakly. A star marks what is adsorbed. Each fragment is alone in its cell on a clean face, where a film that grows is crowded and rough. Energies are electronic, with no zero-point energy unless they say so. The slab is Ru64, with its lowest 32 atoms held, in a cell of 1.02 nm² by 22.5 Å, with a dipole correction. Its k-mesh is 2×2 shifted for structures and 3×3 shifted for energies, which are extrapolated from a Gaussian smearing of 0.2 eV. Each energy had a search for lower electronic states. rev-vdW-DF2's also tested for a magnet, and the other methods have spin only where it found one. Wavenumbers are with the slab held still, so by the reduced mass the stretch of a bond to one of its atoms is too low, by up to about half where that atom is much the lighter. Reactants and products are each at their lowest found, and apart, from runs that aren't among those timed here. Atoms count as bonded within 1.22 times the sum of their covalent radii plus 0.1 Å, and hollows of different stacking aren't told apart.", "search": "The learned potential PET-MAD began 18 scans and 40 guesses with the bonds half made, and refined the lowest, which it also tried at 24 other places. Another learned potential climbed from 32 copies of the lowest tops. DFT tried 1 of the lowest paths, and a lower one may exist. Moves between sites and conformers are taken to be faster than the step. One calculator jumped between all these structures, which is the likely cause of any warning on its trajectory's energy.", "known_errors": ["Against 15 barriers of small molecules on Ru, Rh, Ir and NiAl, derived from measurements (three are those of functionals that match molecular beams, one of them RPBE), the mean absolute error was 0.41 eV (46% of the mean size) in rev-vdW-DF2, 0.50 (55%) in r²SCAN+rVV10, 0.35 (39%) in optB88-vdW and 0.16 (18%) in RPBE. On average rev-vdW-DF2 put the 7 from the gas 0.56 eV (77%) too low, the 5 splittings on the surface 0.29 eV (31%) too low and the 3 recombinations 0.28 eV (22%) too high. In rev-vdW-DF2, 29 differences between them of over 0.2 eV (0.87 on average) were 58% off, and 86% had the right sign. So rev-vdW-DF2 missed our pass mark (0.2 eV and 25%, with differences under 50% off and 85% right in sign). RPBE met it. Trends between faces are barely tested. No measured case had a halogen, a precursor or a large ligand, or was on Mo or a silicide.", "A random 162 steps were searched again on PET-MAD alone, about three times as hard and from another seed. In rev-vdW-DF2 its top was over 0.1 eV lower (about 14% of a typical barrier) in 24, and that much higher in 11. Only 10 of the lower ones were converged saddles that lead to the products, and those were at most 0.5 eV lower.", "As a test of the program alone, VASP made r²SCAN+rVV10 single points on the same structures for 1099 steps of smaller fragments without spin. Its barriers differed from our DFT code's by a mean 0.004 eV (0.6% of their mean size), and by at most 0.03."], "outcome": "The top is a saddle that was converged on DFT's forces, with a negative curvature along its mode. DFT relaxations from its two sides gave the structures before and after it. Those could stop at 0.05 eV/Å, so either may be a shelf and no true minimum.", "top_above_the_reactants_eV": {"rev-vdW-DF2": 0.24, "r²SCAN+rVV10": 0.23, "optB88-vdW": 0.26, "RPBE": 0.25, "range": "0.03 eV, 12% of their mean size (0.03 eV without RPBE)"}, "reaction_energy_eV": {"rev-vdW-DF2": -0.36, "r²SCAN+rVV10": -0.41, "optB88-vdW": -0.34, "RPBE": -0.34, "range": "0.07 eV, 19% of their mean size (0.07 eV without RPBE)", "signs": "agree"}, "rates": {"about": "By transition-state theory, at kT/h over the highest in free energy of the top and the two sides, with no tunnelling, diffusion or count of equivalent paths. Where two fragments meet, a constant is per site, and is to be multiplied by both coverages. The adsorbate's atoms vibrate harmonically on a rigid slab, with imaginary modes and those under 50 cm⁻¹ raised to that, which understates the entropy of what is loosely bound.", "°C": [200, 300, 400], "forward": {"rev-vdW-DF2_zero_point_change_to_the_top_eV": -0.11, "rev-vdW-DF2_prefactor_over_the_top_at_300_°C_per_s": "1.1e+13", "log10_rate_constant_per_s": {"rev-vdW-DF2": [11.6, 11.9, 12.1], "r²SCAN+rVV10": [11.7, 12.0, 12.2], "optB88-vdW": [11.3, 11.7, 11.9], "RPBE": [11.4, 11.8, 12.0], "range": [0.4, 0.3, 0.3], "range_without_RPBE": [0.4, 0.3, 0.3]}}, "backward": {"rev-vdW-DF2_zero_point_change_to_the_top_eV": -0.02, "rev-vdW-DF2_prefactor_over_the_top_at_300_°C_per_s": "1.2e+13", "log10_rate_constant_per_s": {"rev-vdW-DF2": [6.9, 8.0, 8.8], "r²SCAN+rVV10": [6.5, 7.7, 8.6], "optB88-vdW": [6.9, 8.0, 8.8], "RPBE": [6.9, 8.1, 8.9], "range": [0.4, 0.4, 0.3], "range_without_RPBE": [0.4, 0.3, 0.2]}}}, "in_rev-vdW-DF2": {"apart": {"CHCHCHCH*": "C to 3 Ru (×2); H to 1 Ru (×2); C to 1 Ru (×2)", "CHCHCHC*": "C to 3 Ru (×2); C to 1 Ru (×2)", "H*": "H to 3 Ru"}, "along_the_path": {"before": {"eV_against_the_top_on_the_structures_mesh": -0.26, "parting_C7–H8_Å": 1.16, "bonded": "C to 3 Ru (×2); H to 1 Ru (×2); C to 1 Ru (×2)"}, "top": {"eV_against_the_top_on_the_structures_mesh": 0.0, "parting_C7–H8_Å": 1.58, "bonded": "C to 3 Ru (×2); C to 1 Ru (×2); H to 1 Ru"}, "after": {"eV_against_the_top_on_the_structures_mesh": -0.58, "parting_C7–H8_Å": 3.13, "bonded": "C to 3 Ru (×2); C to 1 Ru (×2); H to 3 Ru"}}, "at_the_top": {"bonds_to_the_slab_Å": {"C1–Ru(s)": [2.07, 2.15, 2.21], "C3–Ru(s)": [2.35], "C5–Ru(s)": [2.28], "C7–Ru(s)": [2.0, 2.02, 2.1], "H8–Ru(s)": [1.68]}, "own_bonds_Å": {"C1–H2": 1.15, "C1–C3": 1.44, "C3–H4": 1.09, "C3–C5": 1.46, "C5–H6": 1.09, "C5–C7": 1.43}, "bader_charge_e": -0.87, "bader_charges_e": {"C1": -0.41, "H2": 0.03, "C3": -0.06, "H4": 0.06, "C5": -0.07, "H6": 0.06, "C7": -0.43, "H8": -0.04}, "work_function_eV": {"clean": 5.3, "with_it": 4.71}, "d_band_centre_of_the_bonded_atoms_when_clean_eV": -1.46, "largest_move_of_a_slab_atom_Å": 0.12, "wavenumbers_cm-1": "802i 201 231 324 358 371 437 478 508 541 656 732 757 826 955 1060 1133 1175 1301 1340 1804 2490 3046 3064", "structure_Å": "C1 0.00 0.00 1.50; H2 0.84 -0.62 1.99; C3 -1.24 0.06 2.23; H4 -1.50 -0.66 3.01; C5 -1.92 1.35 2.18; H6 -2.69 1.61 2.91; C7 -1.27 2.29 1.32; H8 -1.47 3.79 1.78; Ru(s) -1.35 -0.88 0.08; Ru(s) 1.41 -0.86 0.04; Ru(s) 0.14 1.51 0.09; Ru(s) -2.71 1.45 0.04; Ru(s) -1.32 3.88 0.11"}}, "run_times": ["a search for a fragment's poses with the learned potential PET-MAD (72 atoms): 506 s on 16 vCPUs (AMD EPYC).", "a search for a step's saddles with the learned potential PET-MAD (72 atoms): 431 s on 16 vCPUs (AMD EPYC).", "rev-vdW-DF2 search for a saddle and its ends in our DFT code, with the learned potential PET-MAD choosing the steps (72 atoms): 377 s on 16 vCPUs (AMD EPYC).", "rev-vdW-DF2 relaxation of a slab in our DFT code (64 atoms): 29 s on 16 vCPUs (AMD EPYC).", "rev-vdW-DF2 single point on a slab in our DFT code, with a search for lower electronic states, 3 runs (64 to 72 atoms): 16 to 317 s each on 16 vCPUs (AMD EPYC).", "r²SCAN+rVV10 single point on a slab in our DFT code, with a search for lower electronic states, 2 runs (64 to 72 atoms): 130 to 223 s each on 16 vCPUs (AMD EPYC).", "optB88-vdW single point on a slab in our DFT code, with a search for lower electronic states, 2 runs (64 to 72 atoms): 32 to 65 s each on 16 vCPUs (AMD EPYC).", "RPBE single point on a slab in our DFT code, with a search for lower electronic states, 2 runs (64 to 72 atoms): 24 to 47 s each on 16 vCPUs (AMD EPYC).", "searches for saddles and their ends with a learned potential, and not DFT (72 atoms): 17 s on one shared H100.", "rev-vdW-DF2 force constants of an adsorbate by finite differences in our DFT code, 2 runs (72 atoms): 340 to 380 s each on 16 vCPUs (AMD EPYC)."]}